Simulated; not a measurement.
{"formula": "K8At5Br3", "space_group": "R-3m", "property": "point defect", "of": {"defect": "interstitial H"}, "method": {"name": "DD-RSH-CAM supercell at one k-point, with the atoms held where r²SCAN+rVV10 left them after a search in PBEsol, and corrected for its size", "program": "VASP 6.6.1, with our DFT code for the band gap and the permittivities, and pydefect 0.10.1 for the correction", "known_error": "Hydrogen's levels were 0.13 eV from measured ones on average in eight semiconductors, though in wide gaps it came out deep where a shallow state is also seen."}, "notes": ["Charges from +1 to −1 were calculated, in a supercell of 48 atoms whose images lie 9.8 Å apart. There, at one mean-value k-point, away from Γ, VASP relaxed eleven defect structures with PBEsol, and then, with r²SCAN+rVV10, the best at each charge that the defect held. A relaxation stops, often at its first step in the second functional, once it is predicted to gain under 4 meV more in the first or 8 meV in the second, and that gain is counted. One that runs out of steps may have up to 50 meV left. The size correction (after Kumagai and Oba) uses a static permittivity of 5.1.", "The exact exchange is cut off at 7.8 Å, the radius of a sphere of the supercell's volume, but the nearest images lie only 9.8 Å apart. A bond's or an ion's electrons spread over an Å or two, so they partly exchange with their own copies, which lowers the valence band, and can put a level in DD-RSH-CAM too high in the gap by perhaps 0.2 eV.", "Only its likeliest places were calculated, so a lower one may have been missed.", "The remaining notes are on the crystal's structure and ground state.", "Nearly all the compounds of At from which the hull is built are copies of like elements' compounds, so a missing competing phase is likelier than usual.", "Spin–orbit coupling, left out unless a result names it, is strong in At. In our r²SCAN tests it raised four astatides' formation energies by 0.2 eV per At atom, lowered KAtF₄'s by as much, and narrowed the astatides' gaps by up to 0.9 eV.", "The gap in r²SCAN+rVV10 is typically 20 to 30% too narrow, by our tests.", "With spin–orbit coupling a gap in r²SCAN+rVV10 is usually too narrow, so it needn't be nearer the real one than the gap without."], "caution": "Some of these results are doubtful; see the notes after them.", "structure": {"cell": {"a": 9.811, "c": 24.129}, "sites": [["K", "6c", 0, 0, 0.2579], ["K", "18h", 0.1609, 0.8391, 0.5891], ["At", "3a", 0, 0, 0], ["At", "3b", 0, 0, 0.5], ["At", "9d", 0.5, 0, 0.5], ["Br", "9e", 0.5, 0, 0]], "relaxed_in": "r²SCAN+rVV10", "starting_structure": "a guess, made by putting other elements into another crystal's structure, with its cell estimated from like compounds, by learned potentials and a fit to DFT's volumes"}, "values": {"stable_charges": null, "transition_levels": null}, "ground_state": {"method": "r²SCAN+rVV10", "program": "our DFT code", "energy_above_hull_meV_per_atom": 15, "magnetic_order": "none"}, "notes_on_the_results": {"notes": ["VASP then ran DD-RSH-CAM on three of the defect's structures and on the perfect cell, with the atoms held. Those are the states that were stable in r²SCAN or might become so, and the hybrid hasn't tested any other charge. The valence-band top is the perfect cell's highest level, moved by r²SCAN's step from its k-point to the true top, and the gap of 5.6 eV is DD-RSH-CAM's by our DFT code. These values leave out spin–orbit coupling, which narrows the ground state's gap by 0.81 eV. DD-RSH-CAM's share of exact exchange falls from 100% at short range to 34% at long range, which is the inverse of the crystal's electronic permittivity, and is half way between at 0.4 Å.", "Its levels in DD-RSH-CAM aren't settled, since the exact exchange reaches too far for a supercell of this shape.", "Counting from the valence-band top, the study from r²SCAN+rVV10's energies, in HSE06's gap of 4.0 eV, has (+1/0) at 1.95 eV; (0/−1) at 2.25 eV. That puts (+1/0) 2.07 eV and (0/−1) 1.77 eV below HSE06's conduction-band bottom.", "These further numbers aren't settled. By DD-RSH-CAM's own states, at +1, 0 and −1, (+1/0) lies 2.28 eV below the conduction-band bottom, and (0/−1) lies 2.13 eV below the conduction-band bottom."]}, "run_times": {"this_property": ["Our DFT code, r²SCAN DFPT permittivity and Born charges with their ground state (16 atoms, 16 k-points, 144-point k-mesh for the field's response in a reduced basis): 6.5 min on 16 vCPUs (Intel Xeon).", "Our DFT code, RPA@r²SCAN dielectric matrix at one q-point with its ground state (16 atoms, 1 k-point, 2,797 empty bands, 100 eV screening cutoff): 2.9 min on 16 vCPUs (Intel Xeon).", "Our DFT code, DD-RSH-CAM single point (16 atoms, 2×2×2 k-mesh): 91 s on 16 vCPUs (Intel Xeon).", "Our DFT code, r²SCAN single point, 2 runs (16 atoms): 23 s (16 k-points) and 52 s (4×4×4 k-mesh) on 4 vCPUs (Intel Xeon).", "Our DFT code, r²SCAN single point with band energies (16 atoms, 16 k-points, bands at 26 k-points): 18 s on 16 vCPUs (Intel Xeon).", "Our DFT code, r²SCAN single point with band energies, 2 runs (16 atoms): 22 s (16 k-points, bands at 3 k-points) and 43 s (3×3×3 k-mesh, bands at 4 k-points) on 4 vCPUs (Intel Xeon).", "Our DFT code, HSE06 single point (16 atoms, 2×2×2 k-mesh): 39 s on 16 vCPUs (AMD EPYC).", "Our DFT code, r²SCAN DFPT Γ-point phonons, permittivity and Born charges with their ground state (16 atoms, 16 k-points, 144-point k-mesh for the field's response in a reduced basis): 12 min on 16 vCPUs (Intel Xeon).", "pydefect, finite-size charge corrections, 13 runs: 2 to 3 s each on 4 vCPUs, summing to 29 s.", "Its runs, timed or not, include those on the perfect crystal, and the semilocal search for the defect's structures."]}}